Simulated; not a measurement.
{"formula": "Sr2ZnRuO5", "space_group": "Cmc2_1", "property": "electric field gradients and quadrupole couplings", "method": {"name": "r²SCAN", "program": "dft", "known_error": "In our tests on 74 crystals, none a known magnet or with a U, 83 quadrupole couplings lay typically 10% from the measured ones, but small ones can be far off, and in four salts with nearly degenerate d orbitals Fe's Mössbauer splittings were mostly 1.6 to 3 times too large."}, "notes": ["The gradients are for atoms at rest. Vzz is the tensor's principal value of largest size. A coupling is the size of eQVzz/h, for the isotope's tabulated quadrupole moment Q (Stone, IAEA, INDC(NDS)-0833, 2021). A site's number counts its element's sites in the structure's order.", "The gradients are those of the magnetic state, whose order, uneven filling of the orbitals or slight distortion can give a site a gradient or an asymmetry that the structure's symmetry forbids. Where it makes a site's atoms differ, the largest is given. An NQR line leaves out the hyperfine field of that order, which would split it.", "The remaining notes are on the crystal's structure and ground state.", "r²SCAN can choose the wrong magnetic order, or give one to a crystal that really has none."], "caution": "Some of these results are doubtful; see the notes after them.", "values": {"sites": {"Sr1": {"Vzz_1e21_V_per_m2": -11.4, "asymmetry": 0.5, "isotope": "87Sr", "quadrupole_coupling_size_MHz": 84.3, "highest_NQR_line_MHz": 13.8}, "Sr2": {"Vzz_1e21_V_per_m2": -5.51, "asymmetry": 0.18, "isotope": "87Sr", "quadrupole_coupling_size_MHz": 40.6, "highest_NQR_line_MHz": 6.75}, "Zn": {"Vzz_1e21_V_per_m2": 14.1, "asymmetry": 0.17, "Vzz_axis": "at 88° to its shortest bond (to O)", "isotope": "67Zn", "quadrupole_coupling_size_MHz": 41.6, "highest_NQR_line_MHz": 12.4}, "Ru": {"Vzz_1e21_V_per_m2": 7.41, "asymmetry": 0.02, "isotope": "101Ru", "quadrupole_coupling_size_MHz": 82.4, "highest_NQR_line_MHz": 24.7}, "O1": {"Vzz_1e21_V_per_m2": -4.14, "asymmetry": 0.52, "isotope": "17O", "quadrupole_coupling_size_MHz": 2.57, "highest_NQR_line_MHz": 0.734}, "O2": {"Vzz_1e21_V_per_m2": 7.42, "asymmetry": 0.84, "isotope": "17O", "quadrupole_coupling_size_MHz": 4.6, "highest_NQR_line_MHz": 1.25}, "O3": {"Vzz_1e21_V_per_m2": 5.85, "asymmetry": 0.57, "isotope": "17O", "quadrupole_coupling_size_MHz": 3.62, "highest_NQR_line_MHz": 1.03}, "O4": {"Vzz_1e21_V_per_m2": 5.75, "asymmetry": 0.35, "isotope": "17O", "quadrupole_coupling_size_MHz": 3.56, "highest_NQR_line_MHz": 1.04}, "O5": {"Vzz_1e21_V_per_m2": 6.33, "asymmetry": 0.14, "isotope": "17O", "quadrupole_coupling_size_MHz": 3.92, "highest_NQR_line_MHz": 1.17}}}, "structure": {"cell": {"a": 3.313, "b": 14.078, "c": 10.117}, "sites": [["Sr", "4a", 0, 0.1112, 0], ["Sr", "4a", 0, 0.1312, 0.3967], ["Zn", "4a", 0, 0.4577, 0.2346], ["Ru", "4a", 0, 0.2152, 0.6797], ["O", "4a", 0, 0.071, 0.6488], ["O", "4a", 0, 0.2823, 0.0563], ["O", "4a", 0, 0.3016, 0.3046], ["O", "4a", 0, 0.3507, 0.6919], ["O", "4a", 0, 0.4991, 0.91]], "relaxed_in": "r²SCAN", "starting_structure": "a calculated one from the Alexandria database"}, "ground_state": {"method": "r²SCAN", "program": "dft", "energy_above_hull_meV_per_atom": 63, "magnetic_order": "antiferromagnetic"}, "notes_on_the_results": {"notes": ["Where the asymmetry is near 1, Vzz's sign and axis say little.", "The remaining notes are on the crystal's structure and ground state.", "Without a U, the gap in r²SCAN of a compound with moments on an open d shell can be several times too narrow.", "The ground state leaves out spin–orbit coupling, which is strong on Ru, and can change or remove the moments, and with them the order and any gap."]}, "run_times": {"this_property": ["r²SCAN single point with electric field gradients (36 atoms, 96 k-points, spin-polarised): 2.5 min on 16 vCPUs (AMD EPYC)."]}}